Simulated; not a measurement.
{"formula": "IrPdB", "space_group": "P2_1/m", "property": "Bader charges", "method": {"name": "r²SCAN, with Bader's analysis of the density", "program": "our DFT code", "known_error": "In our tests on over 100 crystals, our DFT code's and VASP's mean charges of an element differed by 0.01 e in the median, and by about 0.3 e at most, in perchlorates, where our DFT code's match a calculation with all the electrons."}, "notes": ["A Bader charge is not an oxidation state: in a salt it's usually smaller, and in an alloy it also counts how the atoms share the space.", "Our own script averages the atoms' charges, and gives any maximum of the density on a bond between two like atoms of a non-metal or metalloid to those atoms.", "Electrons between the atoms, as in an electride, count as an atom's unless the density has a maximum there.", "The values leave out spin–orbit coupling."], "structure": {"cell": {"a": 4.074, "b": 3.6, "c": 5.501, "beta": 111.14}, "sites": [["Ir", "2e", 0.2352, 0.25, 0.4659], ["Pd", "2e", 0.231, 0.25, 0.9549], ["B", "2e", 0.6658, 0.25, 0.313]], "relaxed_in": "r²SCAN", "starting_structure": "a calculated one from the Alexandria database"}, "values": {"mean_charges_e": {"Ir": -0.29, "Pd": -0.01, "B": 0.31}, "mean_basin_volumes_Å3": {"Ir": 16.0, "Pd": 15.4, "B": 6.2}}, "ground_state": {"method": "r²SCAN", "program": "our DFT code", "energy_above_hull_meV_per_atom": 29, "magnetic_order": "none"}, "notes_on_the_results": {"notes": ["The remaining notes are on the crystal's structure and ground state.", "The crystal lies 29 meV per atom above another structure of this formula, a measured one (COD 1511191) in space group Fdd2."]}, "run_times": {"this_property": ["Our DFT code, r²SCAN single point with Bader charges (6 atoms, 1,200 k-points): 64 s on 4 vCPUs (Intel Xeon)."]}}